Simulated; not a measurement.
{"formula": "NaFe4Mo5O20", "space_group": "P-1", "property": "magnetic ground state among collinear orders", "method": {"name": "r²SCAN+U (U = 2.5 eV on Fe and 2.7 eV on Mo)", "program": "dft", "known_error": "On oxides and halides with a U in our tests, it told rightly whether a magnet has a net moment or is an antiferromagnet in 158 of 184, missed measured ordered moments by 0.3 μB on average, and gave an order to 10 of 11 that really have none. Its competing phases and elements may have used any of our builds. Put on one zero, their energies agreed within 0.13 meV per atom in nine of ten, but about one magnetic run in fifty ended in another state."}, "notes": ["The moments are spins alone, and a site's is that within a sphere whose radius is about 0.4 of its atom's shortest bond.", "A label such as Fe1 counts that element's sites, in the structure's order.", "In our tests on oxides, the gap in r²SCAN with a U missed measured ones by 0.5 eV on average, and was about as often too wide as too narrow."], "caution": "Some of these results are doubtful; see the notes after them.", "values": {"magnetic_order": "antiferromagnetic", "kind_of_order_is_decided_in_this_method": true, "net_moment_μB_per_formula_unit": 0.0, "site_moments_μB": {"Fe1": [3.42, -3.42], "Fe2": [3.49, -3.49], "Fe3": [3.43, -3.43], "Fe4": [3.98, -3.98], "O1": [0.06, -0.06], "O2": [0.04, -0.04], "O3": [0.04, -0.04], "O11": [0.07, -0.07], "O12": [0.08, -0.08], "O13": [0.08, -0.08], "O15": [0.07, -0.07], "O17": [0.07, -0.07], "O20": [0.03, -0.03]}, "list_of_orders": [{"order": "the ground state's order (spins opposed in none of the Fe2–Fe2 pairs at 3.24 Å, none of the Fe1–Fe3 pairs at 3.33 Å, all of the Fe1–Fe1 pairs at 4.93 Å, all of the Fe1–Fe4 pairs at 4.98 Å and none of the Fe2–Fe4 pairs at 5.28 Å)", "energy_meV_per_magnetic_atom": -2.1}, {"order": "spins opposed in none of the Fe2–Fe2 pairs at 3.24 Å, none of the Fe1–Fe3 pairs at 3.33 Å, none of the Fe1–Fe1 pairs at 4.93 Å, all of the Fe1–Fe4 pairs at 4.98 Å and none of the Fe2–Fe4 pairs at 5.28 Å", "energy_meV_per_magnetic_atom": -2.1}, {"order": "spins opposed in all of the Fe2–Fe2 pairs at 3.24 Å, none of the Fe1–Fe3 pairs at 3.33 Å, all of the Fe1–Fe1 pairs at 4.93 Å, all of the Fe1–Fe4 pairs at 4.98 Å and none of the Fe2–Fe4 pairs at 5.28 Å", "energy_meV_per_magnetic_atom": -1.6}, {"order": "parallel spins", "energy_meV_per_magnetic_atom": 0}]}, "structure": {"cell": {"a": 6.935, "b": 7.042, "c": 18.01, "alpha": 86.48, "beta": 88.05, "gamma": 78.77}, "sites": [["Na", "2i", 0.1472, 0.339, 0.2646], ["Fe", "2i", 0.1726, 0.0782, 0.1081], ["Fe", "2i", 0.1937, 0.8331, 0.4885], ["Fe", "2i", 0.2231, 0.5718, 0.8735], ["Fe", "2i", 0.2328, 0.303, 0.7321], ["Mo", "2i", 0.2287, 0.8263, 0.2825], ["Mo", "2i", 0.2562, 0.5384, 0.0853], ["Mo", "2i", 0.265, 0.0628, 0.9074], ["Mo", "2i", 0.2546, 0.3156, 0.528], ["Mo", "2i", 0.3122, 0.7815, 0.6914], ["O", "2i", 0.067, 0.6653, 0.2634], ["O", "2i", 0.086, 0.3907, 0.1247], ["O", "2i", 0.1249, 0.1344, 0.5003], ["O", "2i", 0.1446, 0.8749, 0.8823], ["O", "2i", 0.1844, 0.0393, 0.2223], ["O", "2i", 0.1738, 0.7828, 0.1042], ["O", "2i", 0.2058, 0.7999, 0.6049], ["O", "2i", 0.1848, 0.8953, 0.3731], ["O", "2i", 0.1796, 0.1277, 0.9965], ["O", "2i", 0.1925, 0.5412, 0.4773], ["O", "2i", 0.2062, 0.5993, 0.7492], ["O", "2i", 0.2304, 0.279, 0.8444], ["O", "2i", 0.2136, 0.3525, 0.6247], ["O", "2i", 0.2703, 0.5203, 0.989], ["O", "2i", 0.2609, 0.0158, 0.7298], ["O", "2i", 0.4375, 0.2906, 0.3201], ["O", "2i", 0.4778, 0.7125, 0.272], ["O", "2i", 0.4848, 0.0318, 0.093], ["O", "2i", 0.4812, 0.4537, 0.1305], ["O", "2i", 0.4965, 0.7771, 0.4844]], "relaxed_in": "r²SCAN+U (U = 2.5 eV on Fe and 2.7 eV on Mo)", "starting_structure": "a measured one from the Crystallography Open Database"}, "ground_state": {"method": "r²SCAN+U", "program": "dft", "energy_above_hull_meV_per_atom": 9}, "notes_on_the_results": {"notes": ["By their coarse meshes of k-points, the list's energies can be several meV off.", "The crystal's relaxation moved far from the starting structure.", "Spins are parallel out to 3.33 Å, and opposed in all of the Fe1–Fe1 pairs at 4.93 Å and in all of the Fe1–Fe4 pairs at 4.98 Å.", "This is the lowest state found from 50 collinear starts. The list's distances and energies, per Fe, are from rougher runs with fewer k-points, on the structure relaxed from parallel spins. With the full k-points, and relaxed only where that promised a gain, this state lies 2.1 meV per Fe below parallel spins. Relaxing this order promised next to no gain, so its structure is the one to which the parallel start relaxed. The list leaves out further states, from −1.6 up.", "The electrons with a U may settle in several states, and this is the lowest that a search found in this cell."]}}